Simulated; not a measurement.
{"material": "amorphous In₃₉Sn₃₉Zn₂₂ oxide", "nominal_atomic_percent": {"In": 15.09, "O": 61.32, "Sn": 15.09, "Zn": 8.51}, "how_its_cells_were_made": "The learned potential PET-MAD-S 1.6 cooled 6 melts of about 100 atoms (starting temperature 3400 to 3900 K) at 74 to 85 K/ps, with its pressure corrected to DFT's, to 45% of their starting temperature, and then to 300 K in a few ps. VASP, in r²SCAN+rVV10 without spin, then relaxed each glass's atoms and volume at 0 K. Springs kept the hot anions from pairing. So fast a quench leaves more disorder than a real glass has, and the composition may really crystallise or unmix.", "cell": "Number 3 of 6. One cell's values scatter about the glass's.", "atoms_in_the_cell": {"In": 16, "O": 63, "Sn": 15, "Zn": 9}, "structure": {"method": "A learned potential's quench, last relaxed in r²SCAN+rVV10 by our DFT code.", "cubic_cell_side_angstrom": 10.974, "positions_angstrom": {"In": [[3.44, 8.92, 3.42], [3.09, 0.8, 1.01], [7.22, 10.13, 0.09], [8.09, 4.69, 2.13], [8.52, 0.22, 2.85], [4.17, 8.77, 10.88], [1.93, 5.44, 2.0], [2.85, 5.91, 5.18], [10.69, 2.71, 7.91], [4.91, 6.07, 2.21], [10.96, 2.55, 2.33], [8.06, 2.2, 10.77], [6.51, 8.09, 8.18], [5.32, 0.3, 5.78], [8.03, 4.57, 8.1], [4.77, 0.82, 9.26]], "O": [[0.51, 6.57, 0.99], [8.98, 6.04, 0.63], [7.36, 0.29, 6.24], [7.45, 1.67, 3.81], [0.26, 4.35, 6.61], [8.61, 5.24, 5.96], [9.48, 1.53, 9.29], [3.83, 2.4, 10.6], [3.73, 4.31, 2.68], [6.94, 3.53, 9.58], [1.57, 4.95, 9.41], [0.24, 10.07, 9.4], [4.66, 10.75, 0.09], [9.77, 3.4, 4.11], [8.78, 2.55, 6.95], [4.6, 1.65, 7.42], [6.28, 8.48, 10.28], [5.1, 9.57, 7.03], [0.03, 8.42, 3.39], [0.04, 6.88, 6.0], [10.12, 9.56, 6.21], [1.52, 2.24, 3.72], [10.73, 7.36, 8.99], [10.48, 0.55, 3.31], [0.94, 0.85, 1.08], [0.64, 1.14, 6.75], [8.17, 9.44, 4.01], [10.62, 9.13, 0.91], [3.23, 10.32, 8.8], [1.28, 1.87, 9.21], [7.98, 8.38, 1.53], [2.98, 3.82, 5.72], [6.32, 6.93, 3.58], [3.92, 5.35, 0.15], [8.2, 9.47, 8.08], [6.37, 2.67, 1.07], [9.99, 4.54, 8.98], [9.33, 6.09, 3.33], [1.05, 3.82, 0.96], [4.99, 2.25, 5.0], [6.4, 5.37, 0.94], [1.68, 10.21, 4.24], [4.0, 1.34, 2.74], [1.2, 5.25, 3.98], [7.17, 7.71, 6.17], [6.63, 3.91, 6.56], [9.31, 3.27, 1.18], [3.15, 6.83, 3.09], [8.86, 0.39, 0.74], [4.95, 8.23, 1.79], [6.61, 10.69, 2.04], [2.59, 7.67, 10.24], [7.0, 4.36, 3.91], [4.44, 4.39, 8.66], [2.38, 6.53, 7.44], [4.87, 5.65, 5.85], [5.17, 9.78, 4.21], [1.56, 9.39, 7.07], [2.55, 9.7, 1.66], [7.37, 6.35, 8.88], [6.85, 0.64, 9.58], [4.53, 7.48, 8.54], [2.82, 8.05, 5.35]], "Sn": [[0.72, 8.67, 5.32], [8.16, 9.45, 6.0], [4.68, 3.6, 6.78], [3.3, 5.99, 9.25], [6.53, 8.84, 2.95], [9.83, 7.45, 1.9], [3.38, 8.59, 7.33], [1.48, 0.12, 8.23], [6.77, 5.92, 5.25], [3.37, 2.83, 3.94], [8.0, 3.03, 5.15], [0.42, 5.86, 7.91], [10.4, 5.22, 4.89], [0.69, 10.11, 2.34], [5.34, 3.89, 10.75]], "Zn": [[0.75, 8.11, 10.54], [0.76, 0.94, 4.91], [10.52, 0.44, 10.61], [5.89, 1.56, 2.58], [8.08, 0.83, 8.01], [2.04, 3.26, 10.31], [10.52, 4.96, 10.91], [10.07, 8.98, 8.23], [7.37, 6.77, 10.78]]}}, "density": {"method": "The volume that VASP's r²SCAN+rVV10 gave after the learned potential's quench.", "known_error": "It was 4% from the measured density (root mean square) in 45 oxide glasses and dense films.", "g_per_cm3": 6.55}, "thermal_conductivity": {"method": "Calculated by the harmonic theory of Allen and Feldman, in r²SCAN+rVV10 without spin, by our plane-wave PAW DFT code. That relaxed the cell's atoms again at its volume, to 0.003 eV/Å, and found its force constants by perturbation theory, at 500 eV and Γ. They were interpolated to 4×4×4 wavevectors, with the long-ranged forces of the Born charges. A mode's diffusivity sums its couplings to the others by the heat flux, and we gave that sum's delta function a Gaussian's standard deviation of 0.98 meV, which is four spacings of the lower half of the modes. The modes have Bose–Einstein statistics, and the structure is frozen at every temperature. Anharmonicity, the long free paths of sound waves, any electrons' heat and a film's interfaces are left out.", "known_error": "It usually reads low, and it failed its check on films. For about 55 bulk oxide glasses at room temperature, it gave a median 0.8 of the measured value, and 0.65 to 1.1 for eight in ten. About a quarter of those were measured as diffusivities, which we multiplied by our own heat capacities. For 19 oxide and nitride films the median was 0.8 too, but that range was 0.5 to 1.6, and it predicted the changes between one laboratory's films no better than assuming none. In–Zn and In–Ga–Zn oxides read 0.45 to 0.75, and no oxide of Hf or Zr could be checked. Other temperatures are nearly unchecked, and the cold values can be much lower still, as Si₃N₄'s was at 100 K.", "at_300_k_w_per_m_k": 0.832, "along_x_y_and_z_at_300_k_w_per_m_k": [0.848, 0.83, 0.818], "by_temperature_w_per_m_k": {"100 K": 0.468, "150 K": 0.614, "200 K": 0.715, "250 K": 0.784, "300 K": 0.832, "400 K": 0.89, "500 K": 0.921, "600 K": 0.94}}, "dielectric_response": {"method": "Perturbation theory in r²SCAN+rVV10 by our DFT code, on a shifted 2×2×2 mesh, with the ions' part from the harmonic modes at Γ. One soft mode can dominate that part in a cell.", "known_error": "These weren't themselves checked against measurements. In 356 oxide cells both constants were a median 2% above those of a method in VASP, whose static constant erred by about 25% against measured oxides. That one was 1.6 to 1.8 times too high for five of nine films with much La or Zr, and only 0.4 to 0.6 of the four highest measured constants, those of Nb₂O₅, SrTa₂O₆, LaLuO₃ and a bismuth borate.", "electronic_dielectric_constant": 4.34, "static_dielectric_constant": 18.8, "mean_born_charges_e": {"In": 3.28, "O": -2.1, "Sn": 3.99, "Zn": 2.25}}, "run_times": ["r²SCAN+rVV10 relaxation, perturbation theory with a field and Allen–Feldman sums in our DFT code (103 atoms): 743 s on 16 vCPUs (AMD EPYC)."]}